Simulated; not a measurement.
{"formula": "HfZr5N4", "space_group": "C2/m", "property": "band gap", "method": {"name": "HSE06, without phonons or spin–orbit coupling", "program": "dft", "known_error": "In our tests HSE06 closed several narrow gaps, of up to 0.3 eV, and an optical one of 0.75 eV. A zero can also be false where the real crystal has a lower symmetry."}, "notes": ["The calculation keeps the crystal's symmetry, so it could miss a gap that needs orbitals or charges to order, or atoms to pair."], "values": {"band_gap_eV": 0.0}, "structure": {"cell": {"a": 13.977, "b": 3.264, "c": 6.527, "beta": 103.65}, "sites": [["Hf", "2a", 0, 0, 0], ["Zr", "2c", 0, 0, 0.5], ["Zr", "4i", 0.3319, 0, 0.6782], ["Zr", "4i", 0.3339, 0, 0.1549], ["N", "4i", 0.1641, 0, 0.0813], ["N", "4i", 0.4978, 0, 0.7555]], "relaxed_in": "r²SCAN", "starting_structure": "a calculated one from the Alexandria database"}, "ground_state": {"method": "r²SCAN", "program": "dft", "energy_above_hull_meV_per_atom": 52, "band_gap_eV": 0.0, "band_gap_with_spin_orbit_eV": 0.0, "magnetic_order": "none"}, "run_times": {"this_property": ["HSE06 single point with band energies (10 atoms, 108 k-points, bands at 10 k-points): 3.4 min on 16 vCPUs (AMD EPYC)."]}}